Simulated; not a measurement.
{"formula": "Ca3In2Si3O12", "space_group": "Ia-3d", "property": "dielectric response", "method": {"name": "r²SCAN perturbation theory, at 0 K", "program": "dft", "known_error": "In our tests against measurements, in r²SCAN, electronic permittivities of main-group and closed-shell compounds were typically 4% too high (65 crystals), and static ones under 20 were 4% off (85, mostly measured at room temperature)."}, "notes": ["The indices and the reflectance, at normal incidence, hold well below the gap and above the vibrations, and the polarisability is by Clausius and Mossotti's relation.", "Tensors have x along a and y in the plane of a and b, and a Born tensor is that of the atom at its site's listed position, with a row for each direction of the field.", "The listed frequencies are harmonic, at Γ and transverse, with each degenerate set given once. Stability away from Γ wasn't calculated.", "The remaining notes are on the crystal's structure and ground state.", "The gap in r²SCAN is typically 20 to 30% too narrow, by our tests."], "structure": {"cell": {"a": 12.331}, "sites": [["Ca", "24c", 0.125, 0, 0.25], ["In", "16a", 0, 0, 0], ["Si", "24d", 0.375, 0, 0.25], ["O", "96h", 0.0404, 0.0528, 0.6611]], "relaxed_in": "r²SCAN", "starting_structure": "a calculated one from the Materials Project"}, "values": {"static_permittivity": 9.55, "electronic_permittivity": 3.23, "ionic_permittivity": 6.32, "refractive_index": 1.8, "principal_refractive_indices": [1.797, 1.797, 1.797], "birefringence": 0.0, "reflectance_below_the_gap": 0.081, "electronic_polarisability_Å3_per_formula_unit": 23.9, "static_permittivity_tensor": [[9.55, 0, 0], [0, 9.55, 0], [0, 0, 9.55]], "electronic_permittivity_tensor": [[3.23, 0, 0], [0, 3.23, 0], [0, 0, 3.23]], "born_charges_e": [{"site": "Ca", "mean": 2.43, "tensor": [[2.65, 0, 0], [0, 2.31, 0.19], [0, 0.19, 2.31]]}, {"site": "In", "mean": 3.33, "tensor": [[3.33, -0.26, -0.1], [-0.1, 3.33, -0.26], [-0.26, -0.1, 3.33]]}, {"site": "Si", "mean": 3.22, "tensor": [[3.54, 0, 0], [0, 3.06, -0.33], [0, 0.33, 3.06]]}, {"site": "O", "mean": -1.97, "tensor": [[-1.95, 0.14, -0.35], [0.16, -1.66, 0.12], [-0.49, 0.26, -2.29]]}], "infrared_active_frequencies_cm-1": [96, 125, 170, 189, 198, 240, 251, 304, 317, 333, 422, 486, 504, 578, 827, 841, 897], "permittivity_that_each_adds": [0.37, 0.07, 0.23, 0.59, 0.03, 0.0, 2.12, 0.2, 1.33, 0.13, 0.1, 0.17, 0.16, 0.02, 0.47, 0.09, 0.24], "other_optical_frequencies_cm-1": [105, 119, 126, 143, 150, 157, 160, 160, 165, 166, 173, 173, 199, 208, 210, 226, 239, 243, 247, 251, 252, 259, 269, 281, 289, 294, 296, 296, 300, 306, 307, 308, 320, 321, 328, 332, 351, 355, 362, 364, 364, 367, 395, 402, 416, 417, 432, 434, 460, 469, 477, 482, 494, 496, 533, 537, 543, 546, 554, 570, 578, 589, 608, 808, 822, 825, 826, 836, 837, 844, 847, 856, 856, 870, 881, 886, 901, 958, 959, 984], "highest_polar_longitudinal_frequency_cm-1": 978}, "measured": ["Measured: refractive index 1.775 (at 589 nm)."], "ground_state": {"method": "r²SCAN", "program": "dft", "energy_above_hull_meV_per_atom": 0, "magnetic_order": "none"}, "notes_on_the_results": {"notes": ["Of the 6.32 that the ions add to the mean permittivity, 2.12 comes from the vibration at 251 cm⁻¹ (kinetic energy 61% O, 22% In and 14% Si), 1.33 from that at 317 cm⁻¹ (66% O and 22% Ca) and 0.59 from that at 189 cm⁻¹ (76% Ca and 12% In). The lowest vibration that adds 0.1 or more is at 96 cm⁻¹ (58% In, 22% Ca and 14% O), and adds 0.37. The polar vibrations' mean frequency, weighted by what each adds and taken over inverse squares, is 227 cm⁻¹.", "The lowest optical vibration's kinetic energy is 58% In, 22% Ca and 14% O, and the highest one's 58% O and 41% Si.", "The structure's symmetry forbids piezoelectricity."]}, "run_times": {"this_property": ["r²SCAN DFPT Γ-point phonons, permittivity and Born charges with their ground state (80 atoms, 3×3×3 k-mesh, further k-points of its own for the field's response): 5.4 min on 16 vCPUs (AMD EPYC)."]}}